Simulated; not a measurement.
{"formula": "Sc8Fe2Al", "space_group": "C2/m", "property": "relaxed structure and formation energy", "method": {"name": "r²SCAN", "program": "dft", "known_error": "On magnetic metals in our tests, it missed measured formation enthalpies by 0.08 eV per atom and volumes by 2% on average. Its competing phases and elements may have used any of our builds. Put on one zero, their energies agreed within 0.13 meV per atom in nine of ten, but about one magnetic run in fifty ended in another state."}, "notes": ["A learned potential took the relaxation's first steps, and DFT finished it. No distortion of lower symmetry was looked for, except any that an order of spins or orbitals brings, so the crystal may be unstable against one.", "The hull is built from a list of measured and predicted phases of these elements, in the same method. Most of those were relaxed by a learned potential and then loosely by DFT, which in a few left the potential's cell as it was.", "In our tests the cohesive energies of 22 transition metals missed by 0.4 eV per atom on average, and a compound carries its elements' errors in proportion.", "The states at the Fermi level are averaged over about 0.1 eV.", "A label such as Sc1 counts that element's sites, in the structure's order.", "The formation energy is relative to hcp Sc (ferromagnetic in r²SCAN, unlike the real metal; the moments lower that metal by about 40 meV per Sc atom), ferromagnetic bcc Fe and fcc Al.", "Our list of phases has no other structure of this formula, so none was compared.", "r²SCAN puts the magnetic metals Cr, Fe and Co too low in energy beside many of their compounds, so one that has been made can seem unstable, most of all where that element is among its competing phases. In our tests, the formation energies of CoSb, Co₂P, Zr₂Co, HfCo₂, FeGe, FeSi and Cr₃Si lay about 0.1 to 0.2 eV per atom above measured ones, but those of Pt's alloys with Cr or Fe (CrPt₃, FePt, FePt₃ and Fe₃Pt) lay about as far below.", "r²SCAN can give a metal moments that are too large, or that the real one lacks, and can choose the wrong order."], "structure": {"cell": {"a": 8.212, "b": 12.285, "c": 4.854, "beta": 105.11}, "sites": [["Sc", "4g", 0, 0.2431, 0], ["Sc", "4i", 0.3812, 0, 0.1937], ["Sc", "8j", 0.1963, 0.1334, 0.5837], ["Fe", "4h", 0, 0.3163, 0.5], ["Al", "2a", 0, 0, 0]], "relaxed_in": "r²SCAN", "before_relaxation": {"source": "a calculated one from the Alexandria database", "space_group": "C2/m", "cell": {"a": 8.128, "b": 12.075, "c": 4.851, "beta": 103.86}, "sites": [["Sc", "4g", 0, 0.2474, 0], ["Sc", "4i", 0.3804, 0, 0.1936], ["Sc", "8j", 0.1948, 0.1344, 0.5775], ["Fe", "4h", 0, 0.3166, 0.5], ["Al", "2a", 0, 0, 0]]}}, "values": {"formation_energy_eV_per_atom": -0.007, "energy_above_hull_meV_per_atom": 145, "cohesive_energy_eV_per_atom": 4.11, "band_gap_eV": 0.0, "states_at_fermi_level_per_eV_per_atom": 0.64, "unenhanced_sommerfeld_coefficient_mJ_per_K2_per_mol_of_atoms": 1.52, "density_g_per_cm3": 3.5, "volume_Å3_per_atom": 21.49, "magnetic_order": "antiferromagnetic", "kind_of_order_is_decided_in_this_method": true, "net_moment_μB_per_formula_unit": 0.0, "dimensions_of_bonding": 3, "is_polar": false, "nearest_neighbours_Å": {"Sc–Fe": 2.59, "Sc–Al": 2.99}, "neighbours": {"Sc1": "2 Fe at 2.59 Å (139° apart), 1 Al at 2.99 Å and 8 Sc at 3.16 to 3.50 Å", "Sc2": "2 Fe at 2.74 Å (111° apart), 1 Al at 3.02 Å and 8 Sc at 3.04 to 3.50 Å", "Sc3": "2 Fe at 2.70 and 2.73 Å (109° apart), 8 Sc at 3.11 to 3.38 Å and 2 Al at 3.31 and 3.33 Å", "Fe": "8 Sc at 2.59 to 2.74 Å [square antiprism]", "Al": "12 Sc at 2.99 to 3.33 Å [cuboctahedron]"}, "lowest_mixture_of_other_formulas": [{"formula": "Sc3Al", "space_group": "P6_3/mmc", "share_of_atoms": 0.364, "formation_energy_eV_per_atom": -0.295, "structure_is_from": "the Materials Project"}, {"formula": "Sc", "share_of_atoms": 0.364}, {"formula": "ScFe2", "space_group": "Fd-3m", "share_of_atoms": 0.273, "formation_energy_eV_per_atom": -0.164, "structure_is_from": "the Materials Project"}], "energy_above_that_mixture_meV_per_atom": 145}, "run_times": {"relaxation_and_ground_state": ["The learned potential PET-OMat, first guess at the structure, which DFT may not use (11 atoms): 7 s on 4 vCPUs (AMD EPYC).", "r²SCAN single point, 2 runs (11 atoms): 16 s (45 k-points, spin-polarised) and 23 s (200 k-points, light settings) on 4 vCPUs.", "r²SCAN single point, 23 runs (spin-polarised): from 11 s (11 atoms, 240 k-points, light settings) to 83 s (22 atoms, 192 k-points) on 16 vCPUs, summing to 12 min.", "r²SCAN relaxation, 2 runs (spin-polarised): 30 s (11 atoms, 175 k-points, 6 steps) and 63 s (22 atoms, 100 k-points, 5 steps) on 16 vCPUs.", "r²SCAN single point, 3 runs (11 atoms, spin-polarised, light settings): from 21 s (175 k-points) to 35 s (192 k-points) on 16 vCPUs (AMD EPYC), summing to 87 s.", "r²SCAN single point with band energies (22 atoms, 192 k-points, bands at 170 k-points, spin-polarised): 2.4 min on 16 vCPUs (AMD EPYC).", "Together these used 4.6 vCPU-hours."]}}